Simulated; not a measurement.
{"formula": "VOF", "space_group": "P2_1/c", "property": "effective masses", "method": {"name": "r²SCAN+U without spin–orbit coupling or phonons, as the bare bands' conductivity masses, averaged over each edge's carriers at 300 K", "program": "The DFT code and BoltzTraP2 26.3.1"}, "notes": ["A carrier's mass is the harmonic mean over directions.", "The distance to the next band is the least at one k-point, among the states within 0.1 eV of the edge.", "The moments are held in their order, which a real crystal may have lost at 300 K. Another order, even of nearly the same energy, can halve or double a heavy mass.", "These masses can depend strongly on the U, and with the same U two codes differed by a quarter in one of our tests. Real carriers in such a crystal may hop as small polarons, which are left out.", "Coordinates of k are in the reciprocal axes of the conventional cell.", "The remaining notes are on the crystal's structure and ground state.", "In our tests on oxides, the gap in r²SCAN with a U missed measured ones by 0.5 eV on average, and was about as often too wide as too narrow.", "r²SCAN+U can choose the wrong magnetic order, or give one to a crystal that really has none."], "caution": "Some of these results are doubtful; see the notes after them.", "values": {"electron_mass_mₑ": 9.3, "electron_masses_by_direction_mₑ": {"at 6° from c": 6.1, "along b": 7.5, "at 6° from the normal to the bc plane": 42}, "electron_density_of_states_mass_mₑ": 16, "effective_density_of_conduction_states_at_300_K_per_cm3": 1.6e+21, "conduction_bottom_at": "near k = (0.28, 0, −0.08)", "distance_to_the_next_conduction_band_of_its_spin_eV": 0.06, "hole_mass_mₑ": 13, "hole_masses_by_direction_mₑ": {"at 2° from c": 7.0, "along b": 23, "at 2° from the normal to the bc plane": 26}, "hole_density_of_states_mass_mₑ": 20, "effective_density_of_valence_states_at_300_K_per_cm3": 2.2e+21, "valence_top_at": "near k = (0, 0.2, 0)", "distance_to_the_next_valence_band_of_its_spin_eV": 0.0}, "structure": {"cell": {"a": 5.058, "b": 4.881, "c": 5.046, "beta": 101.95}, "sites": [["V", "4e", 0.1953, 0.0327, 0.2941], ["O", "4e", 0.0439, 0.7472, 0.5097], ["F", "4e", 0.4524, 0.2015, 0.6342]], "relaxed_in": "r²SCAN+U (U = 1 eV on V)", "starting_structure": "a calculated one from the Alexandria database"}, "ground_state": {"method": "r²SCAN+U", "program": "dft", "energy_above_hull_meV_per_atom": 15, "magnetic_order": "antiferromagnetic"}, "notes_on_the_results": {"notes": ["The remaining notes are on the crystal's structure and ground state.", "The crystal lies 15 meV per atom above another structure of this formula, one from our own calculations in space group Pmn2_1."], "on_the_method": {"known_error": "We have no test on magnets or on bands as narrow as its electrons' and holes', whose masses depend strongly on the functional and the U, and whose real carriers often hop as small polarons."}}, "run_times": {"this_property": ["r²SCAN+U single point with band energies, 6 runs (12 atoms, 288 k-points, spin-polarised): from 11 s (bands at 45 k-points) to 35 s (bands at 320 k-points) on 16 vCPUs, summing to 2.5 min.", "BoltzTraP2, band interpolation and Boltzmann transport (12 atoms, 12 bands, 430 irreducible k-points): 11 s on 4 vCPUs (AMD EPYC).", "Together these used 41 vCPU-minutes."]}}